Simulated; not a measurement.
{"formula": "NaCa2Si3O8(OH)", "space_group": "P-1", "property": "self-trapping of a carrier as a small polaron", "of": {"carrier": "electron"}, "method": {"name": "r²SCAN supercell at one k-point, searched from several distortions in PBEsol, with the carrier's self-interaction avoided by taking its energy from an orbital of the distorted, neutral cell and its forces from a run with a twentieth of it, and corrected for the cell's size", "program": "VASP 6.6.1, with our DFT code for the permittivities, and pydefect 0.10.1 for the correction", "known_error": "In 34 cases in oxides and halides, of which only three were free holes, it agreed with measurement on whether a carrier traps itself."}, "notes": ["The remaining notes are on the crystal's structure and ground state.", "The gap in r²SCAN is typically 20 to 30% too narrow, by our tests."], "caution": "Some of these results are doubtful; see the notes after them.", "values": {"trapping_energy_eV": null}, "structure": {"cell": {"a": 7.027, "b": 7.033, "c": 7.971, "alpha": 102.44, "beta": 95.27, "gamma": 90.71}, "sites": [["Na", "2i", 0.1579, 0.2444, 0.4459], ["Ca", "2i", 0.3572, 0.9049, 0.1441], ["Ca", "2i", 0.3588, 0.4159, 0.1528], ["H", "2i", 0.032, 0.1354, 0.1639], ["Si", "2i", 0.1536, 0.5466, 0.784], ["Si", "2i", 0.1637, 0.0989, 0.7797], ["Si", "2i", 0.3552, 0.7645, 0.5486], ["O", "2i", 0.0405, 0.9946, 0.1858], ["O", "2i", 0.0431, 0.3464, 0.1808], ["O", "2i", 0.1137, 0.3085, 0.7346], ["O", "2i", 0.2256, 0.5895, 0.6022], ["O", "2i", 0.2263, 0.9644, 0.5986], ["O", "2i", 0.3224, 0.6038, 0.9388], ["O", "2i", 0.3267, 0.1125, 0.936], ["O", "2i", 0.3746, 0.7132, 0.3458], ["O", "2i", 0.4461, 0.2028, 0.3296]], "relaxed_in": "r²SCAN", "starting_structure": "a measured one from the Crystallography Open Database"}, "ground_state": {"method": "r²SCAN", "program": "our DFT code", "energy_above_hull_meV_per_atom": 0, "magnetic_order": "none"}, "notes_on_the_results": {"notes": ["The supercell has 96 atoms, and its images lie 10.0 Å apart. In that cell, at one mean-value k-point, away from Γ, VASP relaxed three starting distortions with PBEsol, in which none bound the electron, and then the likeliest of them with r²SCAN. In r²SCAN, at that k-point, the undistorted cell's lowest empty orbital is 64% on O, 15% on Ca, 11% on Si and 9% on Na, counting only what lies within spheres about the atoms, which would miss much of it if it is s-like. The electron's level is the energy of the lowest empty orbital of the distorted, neutral cell.", "The numbers below aren't settled, and the electron may not be trapped at all, since it is spread over many atoms, and bound only by the correction for the cell's size.", "The electron traps itself, and gains 0.15 eV over a free one at the conduction-band bottom. Its level lies 2.50 eV below that edge, and the distortion costs 2.35 eV of that.", "22% of its orbital is on one Si, with 48% in all on three O nearby. The Si's 4 bonds to O, of 1.60 to 1.65 Å, lengthen by between 0.04 and 0.11 Å. The Si moves 0.28 Å relative to those neighbours.", "These energies already include pydefect's correction for the cell's small size, mostly for the ions' polarisation beyond it. It lowers the electron's energy by 0.43 eV and deepens its level by 0.85 eV, but those parts depend on the supercell, and only the totals belong to the crystal. The correction uses a high-frequency permittivity of 2.6 to 2.7 by axis, and a static permittivity of 5.9 to 8.0 by axis.", "Starting from a distortion around Ca didn't leave the electron there in PBEsol.", "Hopping barrier: not settled, since hops are searched for in PBEsol, which doesn't hold the electron in this state."]}, "run_times": {"this_property": ["Our DFT code, r²SCAN single point (32 atoms, 24 k-points): 13 s on 4 vCPUs (Intel Xeon 6975P-C).", "Our DFT code, r²SCAN DFPT Γ-point phonons, permittivity and Born charges with their ground state (32 atoms, 24 k-points, further k-points of its own for the field's response): 69 s on 16 vCPUs (AMD EPYC).", "pydefect, finite-size charge corrections: 3 s on 4 vCPUs (Intel Xeon)."]}}